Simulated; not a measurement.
{"formula": "CuInO2", "space_group": "R-3m", "property": "relaxed structure and ground state", "method": {"name": "r²SCAN0", "program": "dft", "in_general": "The crystal is relaxed with density functional theory in a plane-wave PAW code, using r²SCAN0, a hybrid of r²SCAN with a quarter of exact exchange, with spin. DFT starts from a learned potential's guess (PET-MAD or PET-OMat) where that lies near the starting structure, and from the starting structure too where the guess goes far. A few collinear magnetic orders are tried wherever a moment survives, and the relaxation keeps the starting symmetry unless such an order lowers it. All this is at 0 K, for perfectly ordered crystals, without zero-point energy, spin–orbit coupling, a Hubbard U or long-range dispersion forces. Here r²SCAN relaxes each crystal first and searches its magnetic orders. r²SCAN0 then relaxes it again on a coarser k-mesh, and its energy is corrected to the usual mesh by the change that r²SCAN shows between the two. In HSE06, where we tested it, that leaves an error of about 2 meV per atom in an insulator, and up to 20 in a metal. Where both functionals give a crystal no moments and a gap of over 0.15 eV, and r²SCAN shows that the coarser mesh displaces its structure, that is corrected in the same way."}, "values": {"volume_Å3_per_atom": 13.43, "density_g_per_cm3": 6.5, "formation_energy_eV_per_atom": -1.392, "band_gap_eV": 2.77, "least_direct_gap_eV": 3.84, "magnetic_order": "none"}, "structure": {"cell": {"a": 3.283, "c": 17.264}, "sites": [["Cu", "3a", 0, 0, 0], ["In", "3b", 0, 0, 0.5], ["O", "6c", 0, 0, 0.1059]], "relaxed_in": "r²SCAN0", "starting_structure": "a measured one from the Crystallography Open Database", "before_relaxation": {"space_group": "R-3m", "cell": {"a": 3.292, "c": 17.388}, "sites": [["Cu", "3a", 0, 0, 0], ["In", "3b", 0, 0, 0.5], ["O", "6c", 0, 0, 0.1061]]}}, "measured": ["Measured at an unlisted temperature: a = 3.292 Å and c = 17.388 Å (Shimode et al., Journal of Solid State Chemistry 151, 16, 2000; COD 1521924). The relaxed volume is 1.3% smaller. In the measured cell, the relaxed fractional coordinates put every atom within 0.01 Å of its measured place."], "notes_on_the_results": {"notes": ["Relaxed CuInO₂: space group R-3m, 4 atoms in the primitive cell, 13.43 Å³ per atom, 6.50 g/cm³", "Neighbours: Cu has 2 O at 1.83 Å (180° apart). In has 6 O at 2.17 Å [InO₆ octahedron, angles 81 to 99°]. O has 1 Cu at 1.83 Å and 3 In at 2.17 Å. The shortest Cu–Cu distance is 3.28 Å, In–In 3.28 Å and Cu–In 3.45 Å.", "Formation energy: −1.392 eV per atom, from fcc Cu (space group Fm-3m), tetragonal In (space group I4/mmm) and O₂ molecules.", "Magnetism: no moments. No lower state with moments came from a search in r²SCAN, or from a start with high spins in r²SCAN0.", "r²SCAN had relaxed the crystal to 13.67 Å³ per atom.", "Band gap (r²SCAN0): 2.77 eV, indirect, from a point near k = (0.27, 0.37, 0.87) to Γ. The least direct gap is 3.84 eV, at Γ. On this structure r²SCAN's gap is 0.78 eV, and its least direct gap is 1.29 eV. Here k is in the reciprocal axes of the conventional cell."]}, "run_times": {"this_calculation": ["r²SCAN single point, 6 runs: from 2 s (4 atoms, 256 k-points, light settings) to 12 s (8 atoms, 128 k-points, spin-polarised, light settings) on 4 vCPUs, summing to 34 s.", "r²SCAN relaxation (4 atoms, 432 k-points, 5 steps): 41 s on 4 vCPUs (Intel Xeon).", "r²SCAN0 single point, 5 runs (4 atoms): from 11 s (196 k-points) to 84 s (196 k-points, spin-polarised) on 16 vCPUs, summing to 2.7 min.", "PBEsol+U single point (4 atoms, 49 k-points, spin-polarised): 5 s on 4 vCPUs (Intel Xeon).", "r²SCAN0 relaxation (4 atoms, 196 k-points, 4 steps): 44 s on 16 vCPUs (AMD EPYC).", "r²SCAN single point with band energies, 2 runs (4 atoms, 500 k-points): 3 s (bands at 27 k-points) and 6 s (bands at 214 k-points) on 4 vCPUs (Intel Xeon).", "r²SCAN0 single point with band energies (4 atoms, 256 k-points, bands at 2 k-points): 21 s on 16 vCPUs (AMD EPYC).", "Together these used 66 vCPU-minutes."]}}